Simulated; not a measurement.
{"formula": "C8H10CdK2N2", "space_group": "C2/c", "property": "relaxed structure and formation energy", "method": {"name": "r²SCAN+rVV10", "program": "dft", "known_error": "On molecular and organic crystals with hydrogen in our tests, none with a Hubbard U, it put 14 formation energies 0.1 eV per atom below their measured enthalpies, and made volumes 5% too small, on average. Its competing phases and elements may have used one too. Put on one zero, their energies agreed within 0.13 meV per atom in nine of ten, but about one magnetic run in fifty ended in another state."}, "notes": ["The hull is built from a list of measured and predicted phases of these elements, in the same method. Most of those were relaxed by a learned potential and then loosely by DFT, which in a few left the potential's cell as it was.", "The formation energy leaves out zero-point energy, which matters with so much hydrogen, and in our tests those of compounds rich in N–H bonds lay 0.06 to 0.19 eV per atom below their measured enthalpies.", "An organic compound can lie far above the hull and still keep, since its bonds change only over high barriers.", "The groups are judged by their atoms' distances, and leave out bonds to metals.", "A label such as K1 counts that element's sites, in the structure's order.", "Our list of phases has no other structure of this formula, so none was compared.", "The gap in r²SCAN+rVV10 is typically 20 to 30% too narrow, by our tests."], "caution": "Some of these results are doubtful; see the notes after them.", "structure": {"cell": {"a": 14.864, "b": 12.372, "c": 7.214, "beta": 111.24}, "sites": [["K", "4c", 0.25, 0.25, 0], ["K", "4e", 0, 0.1158, 0.25], ["Cd", "4e", 0, 0.8198, 0.25], ["C", "8f", 0.0851, 0.2726, 0.6036], ["C", "8f", 0.1069, 0.0805, 0.9813], ["C", "8f", 0.137, 0.3076, 0.5188], ["C", "8f", 0.1671, 0.0255, 0.1066], ["N", "8f", 0.117, 0.4185, 0.0348], ["H", "8f", 0.0577, 0.387, 0.0539], ["H", "8f", 0.1002, 0.4173, 0.8848], ["H", "8f", 0.1187, 0.4982, 0.0711], ["H", "8f", 0.1819, 0.3382, 0.4436], ["H", "8f", 0.2186, 0.0229, 0.7182]], "relaxed_in": "r²SCAN+rVV10", "before_relaxation": {"source": "a measured one from the Crystallography Open Database", "space_group": "C2/c", "cell": {"a": 15.064, "b": 12.619, "c": 7.444, "beta": 110.28}, "sites": [["K", "4c", 0.25, 0.25, 0], ["K", "4e", 0, 0.1176, 0.25], ["Cd", "4e", 0, 0.8202, 0.25], ["C", "8f", 0.0864, 0.2704, 0.609], ["C", "8f", 0.1038, 0.0812, 0.9751], ["C", "8f", 0.1389, 0.3044, 0.5363], ["C", "8f", 0.1596, 0.0274, 0.0939], ["N", "8f", 0.1206, 0.4119, 0.0578], ["H", "8f", 0.0723, 0.3865, 0.0532], ["H", "8f", 0.103, 0.4206, 0.947], ["H", "8f", 0.13, 0.4722, 0.1086], ["H", "8f", 0.1762, 0.3267, 0.48], ["H", "8f", 0.2011, 0.0103, 0.6877]]}}, "values": {"formation_energy_eV_per_atom": 0.143, "energy_above_hull_meV_per_atom": 421, "cohesive_energy_eV_per_atom": 4.11, "band_gap_eV": 5.22, "gap_is_direct": true, "least_direct_gap_eV": 5.22, "density_g_per_cm3": 1.74, "volume_Å3_per_atom": 13.44, "magnetic_order": "none", "covalent_groups_of_non_metals_per_formula_unit": {"C2H": 4, "NH3": 2}, "dimensions_of_bonding": 3, "is_polar": false, "nearest_neighbours_Å": {"N–H": 1.02, "C–H": 1.07, "C–C": 1.22, "Cd–C": 2.22, "K–C": 2.95, "K–N": 2.95}, "neighbours": {"K1": "2 N at 2.95 Å and 8 C at 2.96 to 3.34 Å", "K2": "12 C at 2.95 to 3.35 Å", "Cd": "4 C (2 at 2.22 and 2 at 2.23 Å) [CdC₄ tetrahedron, angles 105 to 118°]", "C1": "1 C at 1.22 Å, 1 Cd at 2.23 Å (C–C–Cd 170°) and 2 K at 3.03 and 3.09 Å", "C2": "1 C at 1.22 Å, 1 Cd at 2.22 Å (C–C–Cd 179°) and 3 K (1 at 2.95, 1 at 2.96 and 1 at 3.05 Å)", "C3": "1 H at 1.07 Å, 1 C at 1.22 Å and 2 K at 3.27 and 3.34 Å", "C4": "1 H at 1.07 Å, 1 C at 1.22 Å and 3 K (1 at 3.22, 1 at 3.24 and 1 at 3.35 Å)", "N": "3 H at 1.02 Å and 1 K at 2.95 Å", "H1, H2 and H3": "1 N at 1.02 Å", "H4 and H5": "1 C at 1.07 Å"}, "shortest_distances_of_other_pairs_Å": {"K–Cd": 3.6}, "lowest_mixture_of_other_formulas": [{"formula": "CH4", "space_group": "I-43m", "share_of_atoms": 0.531, "formation_energy_eV_per_atom": -0.258, "structure_is_from": "the Materials Project"}, {"formula": "K2CN2", "space_group": "C2/m", "share_of_atoms": 0.209, "formation_energy_eV_per_atom": -0.634, "structure_is_from": "the Materials Project"}, {"formula": "C", "share_of_atoms": 0.2}, {"formula": "KCd13", "space_group": "Fm-3c", "share_of_atoms": 0.047, "formation_energy_eV_per_atom": -0.08, "structure_is_from": "the Materials Project"}, {"formula": "NH3", "space_group": "P2_13", "share_of_atoms": 0.013, "formation_energy_eV_per_atom": -0.365, "structure_is_from": "the Materials Project"}], "energy_above_that_mixture_meV_per_atom": 421}, "measured": ["The calculation began from the structure of COD 4312594 (Inorganic Chemistry, 2003, doi:10.1021/ic034629p).", "Measured: volume 14.43 Å³/atom (170 K, diffraction)."], "notes_on_the_results": {"notes": ["DFT reaches this structure both by itself and after a learned potential has taken the relaxation's first steps. No distortion of lower symmetry was looked for, except any that an order of spins or orbitals brings, so the crystal may be unstable against one.", "Its volume ends 7% smaller than in the measured structure from which it began.", "The formation energy is relative to bcc K, hcp Cd, graphite, N₂ molecules and H₂ molecules.", "No moments survive from a start with parallel spins.", "The band gap is direct, at Γ. The conduction bands are as low at the zone-boundary point k = (1, 0, 0), to within 0.01 eV. Here k is in the reciprocal axes of the conventional cell."]}, "run_times": {"relaxation_and_ground_state": ["The learned potential PET-MAD, first guess at the structure, which DFT may not use (46 atoms): 26 s on 4 vCPUs (AMD EPYC).", "r²SCAN+rVV10 single point, 3 runs (46 atoms): from 12 s (75 k-points) to 19 s (18 k-points, spin-polarised) on 16 vCPUs (AMD EPYC), summing to 45 s.", "r²SCAN+rVV10 relaxation, 2 runs (46 atoms): 20 s (12 k-points, 9 steps) and 23 s (18 k-points, 7 steps) on 16 vCPUs (AMD EPYC).", "r²SCAN+rVV10 single point with band energies, 2 runs (46 atoms, 18 k-points): 8 s (bands at 25 k-points) and 18 s (bands at 65 k-points) on 16 vCPUs (AMD EPYC).", "Together these used 32 vCPU-minutes."]}}